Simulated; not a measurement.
{"formula": "NaBaBO3", "space_group": "C2/m", "property": "Seebeck coefficient against doping and temperature", "of": {"carriers": "electrons"}, "method": {"name": "Boltzmann equation at a constant relaxation time, on r²SCAN's bands with spin–orbit coupling", "program": "The DFT code and BoltzTraP2 26.3.1", "known_error": "In our only tests with gaps over 1 eV in r²SCAN, on three oxides and TiCoSb, whose gaps reach 2.2 eV, it fell short of all 14 measured coefficients, typically by a third."}, "notes": ["BoltzTraP2 interpolated the bands from 165 k-points that symmetry leaves distinct, and misses further points near the edges by about 1 meV.", "Each mass is that of one parabolic band with as many electrons and the same conductivity or Seebeck coefficient.", "The values without an axis are for grains of all orientations side by side. In so low a symmetry the axes are the conductivity's principal ones, which are found anew at each doping and temperature.", "While one sign of carrier conducts, the coefficient depends on how the relaxation time changes with energy, and not on its length. The second set of values has scattering in proportion to the density of states, which in doped crystals missed measurements by more, nearly always falling short, and sometimes had the wrong sign.", "The highest power factor is sought among the dopings of 10¹⁷ to 10²¹ per cm³ that give the coefficient the carriers' own sign, and leave the Fermi level within 0.5 eV of the gap.", "Doping only moves the Fermi level in the static crystal's bands, which is crude at 10²¹ per cm³. Phonon drag and polarons are left out, and whether the crystal can be so doped or so heated isn't calculated.", "The remaining notes are on the crystal's structure and ground state.", "The gap in r²SCAN is typically 20 to 30% too narrow, by our tests."], "structure": {"cell": {"a": 9.569, "b": 5.561, "c": 6.155, "beta": 99.03}, "sites": [["Na", "2a", 0, 0, 0], ["Na", "2c", 0, 0, 0.5], ["Ba", "4i", 0.3336, 0, 0.2571], ["B", "4i", 0.332, 0, 0.7485], ["O", "4i", 0.2016, 0, 0.8198], ["O", "8j", 0.1024, 0.2857, 0.2896]], "relaxed_in": "r²SCAN", "starting_structure": "a measured one from the Crystallography Open Database"}, "values": {"net_doping_per_cm3": [1e+18, 1e+19, 1e+20, 1e+21], "seebeck_coefficient_microvolt_per_K": {"300 K": [-430, -238, -83, -19], "600 K": [-521, -325, -145, -38], "900 K": [-575, -378, -190, -57]}, "seebeck_coefficient_with_scattering_by_density_of_states_microvolt_per_K": {"300 K": [-379, -191, -53, 1], "600 K": [-469, -274, -101, 0], "900 K": [-520, -323, -138, -5]}, "seebeck_coefficient_by_axis_microvolt_per_K": {"best conducting": {"300 K": [-431, -238, -83, -17], "600 K": [-521, -325, -144, -34], "900 K": [-573, -376, -188, -52]}, "second": {"300 K": [-431, -239, -84, -22], "600 K": [-524, -327, -148, -43], "900 K": [-580, -383, -196, -64]}, "third": {"300 K": [-429, -237, -82, -20], "600 K": [-520, -324, -144, -39], "900 K": [-574, -376, -189, -58]}}, "conductivity_over_relaxation_time_1e18_per_ohm_m_s": {"300 K": [0.048, 0.48, 4.5, 31], "600 K": [0.046, 0.46, 4.4, 31], "900 K": [0.043, 0.43, 4.1, 29]}, "conductivity_over_relaxation_time_by_axis_1e18_per_ohm_m_s": {"best conducting": {"300 K": [0.076, 0.76, 7.2, 47], "600 K": [0.072, 0.72, 6.9, 46], "900 K": [0.068, 0.67, 6.4, 43]}, "second": {"300 K": [0.037, 0.37, 3.6, 28], "600 K": [0.036, 0.36, 3.5, 27], "900 K": [0.034, 0.34, 3.3, 26]}, "third": {"300 K": [0.031, 0.31, 2.9, 20], "600 K": [0.029, 0.29, 2.8, 19], "900 K": [0.027, 0.27, 2.6, 18]}}, "fermi_level_above_the_conduction_band_bottom_eV": {"300 K": [-0.06, 0.0, 0.12, 0.48], "600 K": [-0.18, -0.06, 0.1, 0.48], "900 K": [-0.33, -0.15, 0.06, 0.46]}, "conductivity_mass_in_electron_masses": {"300 K": [0.58, 0.59, 0.62, 0.9], "600 K": [0.62, 0.62, 0.65, 0.92], "900 K": [0.66, 0.66, 0.68, 0.96]}, "seebeck_mass_in_electron_masses": {"300 K": [0.61, 0.61, 0.62, 0.62], "600 K": [0.62, 0.62, 0.63, 0.63], "900 K": [0.63, 0.63, 0.63, 0.64]}, "highest_power_factor_over_relaxation_time_1e10_W_per_m_K2_s": {"300 K": 3.4, "600 K": 9.2, "900 K": 16}, "doping_at_that_power_factor_per_cm3": {"300 K": 4e+19, "600 K": 1e+20, "900 K": 2e+20}, "seebeck_coefficient_at_that_power_factor_microvolt_per_K": {"300 K": -136, "600 K": -140, "900 K": -146}, "gap_of_these_bands_eV": 4.48}, "ground_state": {"method": "r²SCAN", "program": "dft", "energy_above_hull_meV_per_atom": 0, "magnetic_order": "none"}, "notes_on_the_results": {"notes": ["The bands have a gap of 4.48 eV, against a gap of 4.47 eV without spin–orbit coupling.", "Within 0.3 eV of their bottom, the conduction bands have minima at Γ (one valley)."]}, "run_times": {"this_property": ["r²SCAN+SOC single point with band energies, 3 runs (12 atoms, 48 k-points): from 9 s (bands at 52 k-points) to 17 s (bands at 69 k-points) on 16 vCPUs (Intel Xeon), summing to 41 s.", "BoltzTraP2, band interpolation and Boltzmann transport (12 atoms, 10 bands, 165 irreducible k-points): 6 s on 4 vCPUs (AMD EPYC).", "BoltzTraP2, band interpolation and search for valleys (12 atoms, 10 bands, 165 irreducible k-points): 3 s on 4 vCPUs (AMD EPYC).", "Together these used 12 vCPU-minutes."]}}